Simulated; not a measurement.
{"formula": "Ca2Ag2Ge", "space_group": "C2/c", "property": "Bader charges", "method": {"name": "r²SCAN, with Bader's analysis of the density", "program": "our DFT code", "known_error": "In our tests on over 100 crystals, our DFT code's and VASP's mean charges of an element differed by 0.01 e in the median, and by about 0.3 e at most, in perchlorates, where our DFT code's match a calculation with all the electrons."}, "notes": ["A Bader charge is not an oxidation state: in a salt it's usually smaller, and in an alloy it also counts how the atoms share the space.", "Our own script averages the atoms' charges, and gives any maximum of the density on a bond between two like atoms of a non-metal or metalloid to those atoms.", "Electrons between the atoms, as in an electride, count as an atom's unless the density has a maximum there."], "structure": {"cell": {"a": 9.961, "b": 5.938, "c": 8.087, "beta": 107.62}, "sites": [["Ca", "8f", 0.1562, 0.126, 0.1483], ["Ag", "8f", 0.1256, 0.3748, 0.485], ["Ge", "4e", 0, 0.7058, 0.25]], "relaxed_in": "r²SCAN", "starting_structure": "a calculated one from the Alexandria database"}, "values": {"mean_charges_e": {"Ca": 1.37, "Ag": -0.78, "Ge": -1.18}, "mean_basin_volumes_Å3": {"Ca": 14.7, "Ag": 26.8, "Ge": 31.0}}, "ground_state": {"method": "r²SCAN", "program": "our DFT code", "energy_above_hull_meV_per_atom": 55, "magnetic_order": "none"}, "run_times": {"this_property": ["Our DFT code, r²SCAN single point with Bader charges (10 atoms, 400 k-points): 19 s on 16 vCPUs (AMD EPYC)."]}}